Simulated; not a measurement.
{"formula": "BeSiN2", "space_group": "Pna2_1", "property": "point defect", "of": {"defect": "interstitial N"}, "method": {"name": "HSE06 supercell at one k-point, with the atoms held where r²SCAN left them after a search in PBEsol, and corrected for its size", "program": "VASP 6.6.1, with our DFT code for the band gap and the permittivities, and pydefect 0.10.1 for the correction", "known_error": "This sort of defect wasn't checked systematically, but donors' levels deeper than 0.1 eV were 0.3 eV from measured ones on average, and anion vacancies' 0.5 eV."}, "notes": ["Charges from +3 to −3 were calculated, in a supercell of 128 atoms whose images lie 11.0 Å apart. There, at one mean-value k-point, away from Γ, VASP relaxed 24 defect structures with PBEsol, and then, with r²SCAN, the best at each charge that the defect held. A relaxation stops, often at its first step in the second functional, once it is predicted to gain under 4 meV more in the first or 8 meV in the second, and that gain is counted. One that runs out of steps may have up to 50 meV left. The size correction (after Kumagai and Oba) uses a static permittivity of 8.0 to 9.1 by axis.", "Each charge's spin was chosen in PBEsol, at a k-point that splits degenerate levels, so a higher one may be the true one. Only its likeliest places were calculated, so a lower one may have been missed. Only the nearest neighbours are listed, so longer bonds may be left out.", "The remaining notes are on the crystal's structure and ground state.", "The gap in r²SCAN is typically 20 to 30% too narrow, by our tests."], "caution": "Some of these results are doubtful; see the notes after them.", "structure": {"cell": {"a": 4.971, "b": 5.741, "c": 4.673}, "sites": [["Be", "4a", 0.083, 0.1253, 0], ["Si", "4a", 0.0851, 0.6251, -0.0003], ["N", "4a", 0.0847, 0.1281, 0.3795], ["N", "4a", 0.0791, 0.6221, 0.374]], "relaxed_in": "r²SCAN", "starting_structure": "a measured one from the Crystallography Open Database"}, "values": {"host_band_gap_eV": 6.5, "stable_charges": [3, 2, 1, 0, -1, -3], "transition_levels": [{"charges": "+3/+2", "above_valence_band_eV": 0.05, "below_conduction_band_eV": 6.46}, {"charges": "+2/+1", "above_valence_band_eV": 0.59, "below_conduction_band_eV": 5.91}, {"charges": "+1/0", "above_valence_band_eV": 2.21, "below_conduction_band_eV": 4.29}, {"charges": "0/-1", "above_valence_band_eV": 3.39, "below_conduction_band_eV": 3.11}, {"charges": "-1/-3", "above_valence_band_eV": 5.47, "below_conduction_band_eV": 1.03}]}, "ground_state": {"method": "r²SCAN", "program": "our DFT code", "energy_above_hull_meV_per_atom": 0, "magnetic_order": "none"}, "notes_on_the_results": {"notes": ["VASP then ran HSE06 on seven of the defect's structures and on the perfect cell, with the atoms held. Those are the states that were stable in r²SCAN or might become so, and the hybrid hasn't tested any other charge. The valence-band top is the perfect cell's highest level, moved by r²SCAN's step from its k-point to the true top, and the gap of 6.5 eV is HSE06's by our DFT code.", "As the Fermi level rises through the gap, the defect's charge goes from +3 to +2, then +1, then 0, then −1, then −3. (+3/+2) lies 0.05 eV above the valence-band top and 6.46 eV below the conduction-band bottom. (+2/+1) lies 0.59 eV above the valence-band top and 5.91 eV below the conduction-band bottom. (+1/0) lies 2.21 eV above the valence-band top and 4.29 eV below the conduction-band bottom. (0/−1) lies 3.39 eV above the valence-band top and 3.11 eV below the conduction-band bottom. (−1/−3) lies 5.47 eV above the valence-band top and 1.03 eV below the conduction-band bottom. It takes more than one electron at once (negative U), and there the charge −2 lies 0.80 eV higher.", "Counting from the valence-band top, the study from r²SCAN's energies, in the same gap, has (+2/+1) at 0.84 eV; (+1/0) at 2.39 eV; (0/−1) at 3.50 eV; (−1/−3) at 5.54 eV.", "At a charge of −3, it has 2 Be at 1.58 to 1.79 Å and 3 Si at 1.84 to 1.93 Å, and one N atom has moved 0.9 Å away from it. At a charge of −1, it has 1 N at 1.52 Å, 1 Be at 1.58 Å and 2 Si at 1.75 to 1.78 Å, and one N atom has moved 0.8 Å away from it. At a charge of 0, with one unpaired electron and 70% of the atoms' spin on two N, it has 1 N at 1.35 Å. At a charge of +1, with two unpaired electrons and 74% of the atoms' spin on two N, it has 1 N at 1.27 Å. At a charge of +2, with one unpaired electron and 64% of the atoms' spin on one N, it has 1 N at 1.21 Å.", "At a charge of 0, HSE06 leaves a force of 1.3 eV/Å, net of any in the perfect cell, on an atom, so that state might gain up to some tenths of an eV by relaxing.", "That near the valence-band top, and at so high a charge, (+3/+2) may not lie in the gap at all, given the error of the correction for the cell's size.", "In the study in r²SCAN, the last hole at a charge of +3 is bound hardly more deeply, if at all, than one that traps itself in the perfect crystal, which gains 0.15 eV with its self-interaction avoided. So it may belong or pass to the host, and that charge may not be stable. HSE06 often makes so wide a gap too narrow, by a few tenths of an eV or, in the widest, by over 2 eV, so levels may lie further from one edge or both than is given, and one just inside the true gap may be missed."]}, "run_times": {"this_property": ["Our DFT code, r²SCAN single point (16 atoms, 72 k-points): 4 s on 4 vCPUs (AMD EPYC).", "Our DFT code, HSE06 single point with band energies (16 atoms, 54 k-points, bands at 3 k-points): 18 s on 16 vCPUs (AMD EPYC).", "Our DFT code, r²SCAN single point with band energies (16 atoms, 180 k-points, bands at 4 k-points): 16 s on 4 vCPUs (AMD EPYC).", "Our DFT code, r²SCAN DFPT Γ-point phonons, permittivity and Born charges with their ground state (16 atoms, 72 k-points, further k-points of its own for the field's response): 11 s on 16 vCPUs (AMD EPYC).", "pydefect, finite-size charge corrections, 34 runs: 2 to 3 s each on 4 vCPUs (Intel Xeon), summing to 72 s.", "Its runs, timed or not, include those on the perfect crystal, and the semilocal search for the defect's structures."]}}